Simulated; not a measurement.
{"formula": "BaPt2Ge2", "space_group": "Cmcm", "property": "relaxed structure and formation energy", "method": {"name": "r²SCAN", "program": "our DFT code", "known_error": "On alloys and other crystals with few anions or none in our tests, it missed measured formation enthalpies by 0.05 eV per atom and volumes by 1.5% on average. Its competing phases and elements may have used any of our builds. Put on one zero, their energies agreed within 0.13 meV per atom in nine of ten, but about one magnetic run in fifty ended in another state."}, "notes": ["A learned potential took the relaxation's first steps, and DFT finished it. No distortion of lower symmetry was looked for, except any that an order of spins or orbitals brings, so the crystal may be unstable against one.", "The values with spin–orbit coupling rest on a further run, with no atom moved. All the others leave it out. In our tests on six compounds, our DFT code and VASP differed by 0.01 eV per atom on average in the coupling's effect on the formation energy.", "The hull is built from a list of measured and predicted phases of these elements, in the same method. Most of those were relaxed by a learned potential and then loosely by DFT, which in a few left the potential's cell as it was.", "In our tests the cohesive energies of 22 transition metals missed by 0.4 eV per atom on average, and a compound carries its elements' errors in proportion.", "The states at the Fermi level are averaged over about 0.1 eV.", "The formation energy is relative to bcc Ba, fcc Pt and diamond Ge."], "values": {"formation_energy_eV_per_atom": -0.831, "energy_above_hull_meV_per_atom": 20, "cohesive_energy_eV_per_atom": 5.06, "band_gap_eV": 0.0, "states_at_fermi_level_per_eV_per_atom": 0.27, "unenhanced_sommerfeld_coefficient_mJ_per_K2_per_mol_of_atoms": 0.63, "density_g_per_cm3": 9.65, "volume_Å3_per_atom": 23.15, "magnetic_order": "none", "formation_energy_with_spin_orbit_eV_per_atom": -0.806, "band_gap_with_spin_orbit_eV": 0.0, "states_at_fermi_level_with_spin_orbit_per_eV_per_atom": 0.27, "dimensions_of_bonding": 3, "is_polar": false, "nearest_neighbours_Å": {"Pt–Ge": 2.48, "Ba–Ge": 3.32}, "neighbours": {"Ba": "10 Ge at 3.32 to 4.02 Å and 4 Pt at 3.45 Å [4 more Pt at 3.89 Å]", "Pt": "4 Ge (2 at 2.48 and 2 at 2.53 Å), 3 Pt (2 at 2.90 and 1 at 2.96 Å) and 2 Ba at 3.45 Å", "Ge": "4 Pt (2 at 2.48 and 2 at 2.53 Å), 5 Ge (1 at 2.94 and 4 at 3.80 to 4.09 Å) and 5 Ba at 3.32 to 4.02 Å"}, "lowest_mixture_of_other_formulas": [{"formula": "BaPtGe", "space_group": "P2_13", "share_of_atoms": 0.6, "formation_energy_eV_per_atom": -1.021, "structure_is_from": "the Materials Project"}, {"formula": "PtGe", "space_group": "Pnma", "share_of_atoms": 0.4, "formation_energy_eV_per_atom": -0.471, "structure_is_from": "the Materials Project"}], "energy_above_that_mixture_meV_per_atom": -30}, "structure": {"cell": {"a": 7.088, "b": 5.69, "c": 11.48}, "sites": [["Ba", "4c", 0, 0.2156, 0.25], ["Pt", "8e", 0.2089, 0, 0], ["Ge", "8f", 0, 0.3061, 0.5845]], "relaxed_in": "r²SCAN", "before_relaxation": {"source": "a calculated one, made by putting other elements into a structure from the Materials Project or the Crystallography Open Database and relaxing it with the learned potential PET-OMat", "space_group": "Cmcm", "cell": {"a": 7.113, "b": 5.752, "c": 11.607}, "sites": [["Ba", "4c", 0, 0.2122, 0.25], ["Pt", "8e", 0.2088, 0, 0], ["Ge", "8f", 0, 0.3071, 0.5873]]}}, "notes_on_the_results": {"notes": ["The crystal lies 20 meV per atom above another structure of this formula, one from OQMD in space group C2/c. That structure has a formation energy of −0.850 eV per atom and 23.2 Å³ per atom, and is listed with 10 atoms in its primitive cell. On its own mesh of k-points, that structure's gap is zero in r²SCAN.", "No lower state came from starting with parallel spins.", "Its electrons could fill whole bands, but these overlap the next by at least 1.30 eV."]}, "run_times": {"relaxation_and_ground_state": ["The learned potential PET-MAD, first guess at the structure, which DFT may not use (10 atoms): 12 s on 4 vCPUs (Intel Xeon).", "Our DFT code, r²SCAN single point, 5 runs (10 atoms): from 12 s (48 k-points, spin-polarised) to 26 s (432 k-points) on 4 vCPUs (AMD EPYC), summing to 91 s.", "Our DFT code, r²SCAN relaxation (10 atoms, 216 k-points, 6 steps): 13 s on 16 vCPUs (AMD EPYC).", "Our DFT code, r²SCAN single point with band energies (10 atoms, 216 k-points, bands at 186 k-points): 18 s on 16 vCPUs (AMD EPYC).", "Our DFT code, r²SCAN single point with density of states (10 atoms, 96 k-points, 768-point k-mesh for the density of states): 14 s on 16 vCPUs (AMD EPYC).", "Our DFT code, r²SCAN+SOC single point with density of states (10 atoms, 96 k-points, 768-point k-mesh for the density of states): 41 s on 16 vCPUs (AMD EPYC).", "Together these used 30 vCPU-minutes."]}}